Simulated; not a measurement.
{"formula": "Tl2PaTaO8", "space_group": "Cmmm", "property": "electric field gradients and quadrupole couplings", "method": {"name": "r²SCAN", "program": "dft", "known_error": "In our tests on 74 crystals, 83 quadrupole couplings of various elements lay typically 10% from the measured ones, and within 25% four times in five, though small ones can be far off."}, "notes": ["The gradients are for atoms at rest. Vzz is the tensor's principal value of largest size. A coupling is the size of eQVzz/h, for the isotope's tabulated quadrupole moment Q (Stone, IAEA, INDC(NDS)-0833, 2021). A site's number counts its element's sites in the structure's order. The gradients are calculated with harder PAW data than usual, which can change the gradients at elements other than Pa by about a tenth.", "Spin–orbit coupling is left out, which can move the gradients at and beside Tl, Pa and Ta. In our tests it moved some heavy elements' by next to nothing, and Bi's in Bi₂Se₃ by over half.", "The remaining notes are on the crystal's structure and ground state.", "Few compounds of Pa have been made, so a missing competing phase is likelier than usual.", "Where empty 5f levels set the gap, that in r²SCAN can be far narrower than a hybrid functional's, and we haven't tested it against measurement.", "With spin–orbit coupling a gap in r²SCAN is usually too narrow, so it needn't be nearer the real one than the gap without."], "caution": "Some of these results are doubtful; see the notes after them.", "structure": {"cell": {"a": 6.999, "b": 7.196, "c": 6.723}, "sites": [["Tl", "4k", 0, 0, 0.2601], ["Pa", "2b", 0.5, 0, 0], ["Ta", "2c", 0.5, 0, 0.5], ["O", "4g", 0.1994, 0, 0], ["O", "4h", 0.2164, 0, 0.5], ["O", "8n", 0, 0.3223, 0.2707]], "relaxed_in": "r²SCAN", "starting_structure": "a calculated one from the Alexandria database"}, "values": {"sites": {"Tl": {"Vzz_1e21_V_per_m2": 17.0, "asymmetry": 0.71}, "Pa": {"Vzz_1e21_V_per_m2": 66.5, "asymmetry": 0.53, "Vzz_axis": "along b"}, "Ta": {"Vzz_1e21_V_per_m2": 14.2, "asymmetry": 0.33, "isotope": "181Ta", "quadrupole_coupling_size_MHz": 1085, "highest_NQR_line_MHz": 230}, "O1": {"Vzz_1e21_V_per_m2": -5.11, "asymmetry": 0.7, "isotope": "17O", "quadrupole_coupling_size_MHz": 3.16, "highest_NQR_line_MHz": 0.879}, "O2": {"Vzz_1e21_V_per_m2": -7.61, "asymmetry": 0.05, "isotope": "17O", "quadrupole_coupling_size_MHz": 4.71, "highest_NQR_line_MHz": 1.41}, "O3": {"Vzz_1e21_V_per_m2": 4.12, "asymmetry": 0.82, "isotope": "17O", "quadrupole_coupling_size_MHz": 2.55, "highest_NQR_line_MHz": 0.694}}}, "ground_state": {"method": "r²SCAN", "program": "dft", "energy_above_hull_meV_per_atom": 43, "magnetic_order": "none"}, "notes_on_the_results": {"notes": ["Where the asymmetry is near 1, Vzz's sign and axis say little."]}, "run_times": {"this_property": ["r²SCAN single point with electric field gradients (12 atoms, 216 k-points, 800 eV cutoff): 61 s on 4 vCPUs (Intel Xeon)."]}}